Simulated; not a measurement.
{"molecule": "ZrCl3(NC4H8)", "what": "How trichloro(pyrrolidino)zirconium ionises, takes up an electron and breaks into ions, in the gas", "formula": "C4H8Cl3NZr", "ligands": {"NC4H8": "pyrrolidino"}, "about": "Each species is calculated as one molecule in vacuum, in its lowest form found. Molecules are chosen to fill series, and some have never been made.", "series": ["The ions of MCl3(NC4H8), in the gas", "The ions of ZrCl3X, in the gas", "Ions by the loss of Cl from MCl3(NC4H8), in the gas", "Ions by the loss of Cl from ZrCl3X, in the gas", "Ions by the loss of NC4H8 from MCl3(NC4H8), in the gas", "Ions by the loss of X from ZrCl3X, in the gas"], "method": {"program": "PySCF 2.15.1, with density fitting. Our own code converges most of its orbitals, by direct minimisation, moves the atoms, and does some of its sums in a faster order.", "structures": "Relaxed in ωB97X-D3(BJ) and def2-TZVP (def2-SVP on C and H past 12 atoms), with core potentials beyond Kr, and with diffuse s and p functions for an anion. Differences of its forces gave the harmonic vibrations. Hirshfeld's charges and spins rest on spherical, spin-restricted Hartree–Fock atoms in their ground configurations, with fractional fillings.", "search": "A neutral's shapes, conformers and spins were searched with the learned potential OrbMol-v2, and then with DFT. Each ion was relaxed in its likely spins, first in def2-SVP, from the neutral's structure, from forms that the potential proposed and, with up to 8 atoms, from stretched and bent ones. It's the lowest form that any start reached, even if its bonds changed. Other isomers weren't searched for, and may lie lower.", "energies": "Differences of single points on those structures, with all electrons and scalar relativity (X2C), in x2c-TZVPPall with diffuse s, p and d functions (on H, x2c-TZVPall with a diffuse s). Each electronic state is the lowest found in ωB97X-D3(BJ), and the other methods start from it. Open shells are unrestricted, and so is a singlet where that was found to lower it. The main method is ωB97M-V, whose VV10 term is added after convergence, and B2GP-PLYP is a double hybrid. Each species has the spin that is lowest in ωB97M-V, unless all three other functionals put another lower. PBE0, and r²SCAN more so, tend to spread a hole or an extra electron too widely, which makes such ions too stable. An anion counts only if it holds its electron, in ωB97M-V and at its own structure, since the energy of one that doesn't depends on the basis.", "shared_terms": "Every method's value includes the same spin–orbit shift, from two-component X2C with Boettger's screening, in a split-valence basis, with 30% exact and 70% non-collinear Slater exchange, whose spin part is scaled where a transition metal's spin would otherwise change. In tests that scaling itself lowered a state by up to 0.14 eV (2% of an ionisation energy), and which states had it isn't recorded. The shift can also miss much of a degenerate level's lowering, which matters most in small radicals of heavy metals. Adiabatic values and thresholds are for 0 K, with the same unscaled zero-point energies. Vertical ones have none. An affinity is positive where the anion lies below the neutral.", "neutrals_whose_search_was_refined_in_PBE0-D3(BJ)_in_dft": ["ZrCl3(NC4H8)", "ZrCl3", "NC4H8"]}, "checks_against_measurements": ["On 24 measured vertical ionisation energies of transition metals' compounds (d⁰ and d¹⁰ halides and oxides, metallocenes and two carbonyls), ωB97M-V is off by a mean of 0.22 eV (2.3%), which passes the limit of 5% that was set beforehand, as do its trends. It had no case like this one, so this counts as unchecked.", "On 23 measured adiabatic ionisation energies of transition metals' compounds (small oxides, carbonyls, Cp compounds and three monofluorides), ωB97M-V is off by a mean of 0.22 eV (2.9%), which passes the limit of 5% that was set beforehand, as do its trends. It had no case like this one, so this counts as unchecked.", "On 36 measured adiabatic electron affinities of transition metals' compounds (mostly oxides and carbonyls, with only two halides), ωB97M-V is off by a mean of 0.20 eV (9.8%), which passes the limit of 12% that was set beforehand, as do its trends. It had no case like this one, so this counts as unchecked.", "On 14 measured vertical detachment energies (two thirds of them of metal halides' closed-shell anions), ωB97M-V is off by a mean of 0.13 eV (2.7%), but that is too few to judge. It gave no value for 1 more. Its mean signed error is -2.0%, and its largest is 0.22 eV. Its differences between related molecules are 17% off, and 5 of the 5 that are clearly not zero have the right sign. The other methods' mean errors are PBE0-D3(BJ) 11.1% on 14, r²SCAN-D4 15.0% on 14, B2GP-PLYP-D3(BJ) 5.4% on 14, CCSD(T) 1.2% on 14.", "On 16 measured thresholds of dissociative ionisation (of halomethanes, three hydrides and three carbonyls), ωB97M-V is off by a mean of 0.25 eV (2.1%), which passes the limit of 3% that was set beforehand, as do its trends. It had no case like this one, so this counts as unchecked.", "Vertical affinities and the other thresholds have no check of their own."], "check_of_the_search": "120 of these molecules, of up to 25 atoms, were drawn at random and calculated again from other starts, with twice the search. Of 63 main-group ones, 59 kept their ionisation energies and adiabatic affinity within 0.05 eV (about 0.5% of an ionisation energy), and in 1 a value changed by over 0.2 eV or only one search found the ion. Of 57 with a transition metal, 54 kept their ionisation energies and adiabatic affinity within 0.05 eV (about 0.5% of an ionisation energy), and in none a value changed by over 0.2 eV or only one search found the ion.", "check_in_a_second_code": "Psi4 1.11 repeated ωB97M-V's single points for 56 small molecules drawn at random, from its own first guess and with no search for the electronic state. Of 99 adiabatic ionisation energies and affinities, 88 agree within 0.02 eV (about 0.2% of an ionisation energy, or 1% of an affinity), and 9 differ by over 0.1 eV. In 8 of those Psi4's total energies are the higher, as they would be if it stopped in a higher state. The median difference is 0.3 meV. ", "doubts": ["Some of these results are doubtful; see the notes after them."], "ionisation": {"vertical_ionisation_energy": {"eV": {"ωB97M-V": 9.07, "PBE0-D3(BJ)": 8.89, "r²SCAN-D4": 8.77, "B2GP-PLYP-D3(BJ)": 9.12}, "agreement": "They agree on its sign, and span 0.35 eV (4% of ωB97M-V's).", "of_which_eV": {"spin–orbit": 0.0}}, "adiabatic_ionisation_energy": {"eV": {"ωB97M-V": 8.24, "PBE0-D3(BJ)": 8.09, "r²SCAN-D4": 8.0, "B2GP-PLYP-D3(BJ)": 8.3}, "agreement": "They agree on its sign, and span 0.30 eV (4% of ωB97M-V's).", "of_which_eV": {"zero-point": -0.05, "spin–orbit": 0.0}}, "the_ion's_relaxation_from_the_neutral's_structure_in_ωB97M-V_eV": -0.79, "the_orbital_that_is_emptied_in_ωB97M-V": {"percent_on": {"N 2p": 62, "H 1s": 11, "Zr 4d": 10, "Cl 3p": 8, "C 2p": 7}, "rms_radius_Å": 1.7, "without_that_electron_it_is_a": "doublet"}}, "attachment": {"vertical_electron_affinity": {"eV": {"ωB97M-V": 0.48, "PBE0-D3(BJ)": 0.45, "r²SCAN-D4": 0.37, "B2GP-PLYP-D3(BJ)": 0.3}, "agreement": "They agree on its sign, and span 0.18 eV (38% of ωB97M-V's).", "of_which_eV": {"spin–orbit": 0.0}}, "adiabatic_electron_affinity": {"eV": {"ωB97M-V": 1.08, "PBE0-D3(BJ)": 1.0, "r²SCAN-D4": 0.98, "B2GP-PLYP-D3(BJ)": 0.9}, "agreement": "They agree on its sign, and span 0.18 eV (17% of ωB97M-V's).", "of_which_eV": {"zero-point": 0.05, "spin–orbit": 0.0}}, "anion's_vertical_detachment_energy": {"eV": {"ωB97M-V": 1.67, "PBE0-D3(BJ)": 1.61, "r²SCAN-D4": 1.52, "B2GP-PLYP-D3(BJ)": 1.49}, "agreement": "They agree on its sign, and span 0.18 eV (11% of ωB97M-V's).", "of_which_eV": {"spin–orbit": 0.0}}, "the_ion's_relaxation_from_the_neutral's_structure_in_ωB97M-V_eV": -0.55, "the_extra_electron's_orbital_in_the_relaxed_anion_in_ωB97M-V": {"percent_on": {"Zr 4d": 74, "Cl 3p": 10, "Zr 5s": 8, "beyond the free atoms' filled and partly filled shells": 7}, "rms_radius_Å": 1.7, "without_that_electron_it_is_a": "singlet"}}, "breaking": {"a_threshold_is": "The least energy that an electron has to bring, for two parts at rest in their lowest forms. An ion can appear later than that, since no barrier or rate of breaking is calculated, and attachment happens only at the molecule's resonances, which aren't calculated either. A negative threshold means that the step gives out energy. To break a bond into neutrals or an ion pair, an electron usually has to excite the molecule first, which can take several eV more than the energy given. Only the breaks that are listed were calculated, and another, such as one within a ligand or the loss of H2 or HX, may need less.", "breaks": [{"parts": [{"species": "ZrCl2(NC4H8)", "name": "dichloro(pyrrolidino)zirconium", "spins": {"ZrCl2(NC4H8)": "doublet", "ZrCl2(NC4H8)⁺": "singlet", "ZrCl2(NC4H8)⁻": "singlet"}, "in_ωB97M-V_eV": {"adiabatic ionisation energy": 6.69, "adiabatic electron affinity": 0.83}}, {"species": "Cl", "name": "chlorine atom", "spins": {"Cl": "doublet", "Cl⁺": "triplet", "Cl⁻": "singlet"}, "in_ωB97M-V_eV": {"adiabatic ionisation energy": 12.99, "adiabatic electron affinity": 3.59}}], "thresholds": [{"bond dissociation energy at 0 K": "ZrCl3(NC4H8) → ZrCl2(NC4H8) + Cl", "eV": {"ωB97M-V": 5.01, "PBE0-D3(BJ)": 4.98, "r²SCAN-D4": 5.03, "B2GP-PLYP-D3(BJ)": 5.08}, "agreement": "They agree on its sign, and span 0.10 eV (2% of ωB97M-V's).", "of_which_eV": {"zero-point": -0.04, "spin–orbit": -0.04}}, {"dissociative ionisation": "e⁻ + ZrCl3(NC4H8) → ZrCl2(NC4H8)⁺ + Cl + 2 e⁻", "eV": {"ωB97M-V": 11.71, "PBE0-D3(BJ)": 11.62, "r²SCAN-D4": 11.65, "B2GP-PLYP-D3(BJ)": 11.67}, "agreement": "They agree on its sign, and span 0.09 eV (1% of ωB97M-V's).", "of_which_eV": {"zero-point": -0.03, "spin–orbit": -0.04}, "dissociation_energy_of_ZrCl3(NC4H8)⁺_into_these_in_ωB97M-V_eV": 3.47}, {"dissociative ionisation": "e⁻ + ZrCl3(NC4H8) → ZrCl2(NC4H8) + Cl⁺ + 2 e⁻", "eV": {"ωB97M-V": 18.0, "PBE0-D3(BJ)": 17.95, "r²SCAN-D4": 18.06, "B2GP-PLYP-D3(BJ)": 17.97}, "agreement": "They agree on its sign, and span 0.11 eV (1% of ωB97M-V's).", "of_which_eV": {"zero-point": -0.04, "spin–orbit": -0.01}, "dissociation_energy_of_ZrCl3(NC4H8)⁺_into_these_in_ωB97M-V_eV": 9.76}, {"dissociative attachment": "e⁻ + ZrCl3(NC4H8) → ZrCl2(NC4H8)⁻ + Cl", "eV": {"ωB97M-V": 4.19, "PBE0-D3(BJ)": 4.32, "r²SCAN-D4": 4.41, "B2GP-PLYP-D3(BJ)": 4.29}, "agreement": "They agree on its sign, and span 0.22 eV (5% of ωB97M-V's).", "of_which_eV": {"zero-point": -0.08, "spin–orbit": -0.04}, "dissociation_energy_of_ZrCl3(NC4H8)⁻_into_these_in_ωB97M-V_eV": 5.26}, {"dissociative attachment": "e⁻ + ZrCl3(NC4H8) → ZrCl2(NC4H8) + Cl⁻", "eV": {"ωB97M-V": 1.43, "PBE0-D3(BJ)": 1.46, "r²SCAN-D4": 1.46, "B2GP-PLYP-D3(BJ)": 1.57}, "agreement": "They agree on its sign, and span 0.14 eV (10% of ωB97M-V's).", "of_which_eV": {"zero-point": -0.04, "spin–orbit": 0.0}, "dissociation_energy_of_ZrCl3(NC4H8)⁻_into_these_in_ωB97M-V_eV": 2.51}, {"ion pair": "e⁻ + ZrCl3(NC4H8) → ZrCl2(NC4H8)⁺ + Cl⁻ + e⁻", "eV": {"ωB97M-V": 8.12, "PBE0-D3(BJ)": 8.1, "r²SCAN-D4": 8.08, "B2GP-PLYP-D3(BJ)": 8.17}, "agreement": "They agree on its sign, and span 0.09 eV (1% of ωB97M-V's).", "of_which_eV": {"zero-point": -0.03, "spin–orbit": 0.0}}]}, {"parts": [{"species": "ZrCl3", "name": "zirconium trichloride", "spins": {"ZrCl3": "doublet", "ZrCl3⁺": "singlet", "ZrCl3⁻": "singlet"}, "in_ωB97M-V_eV": {"adiabatic ionisation energy": 7.89, "adiabatic electron affinity": 1.42}}, {"species": "NC4H8", "name": "the neutral radical of the pyrrolidino ligand", "spins": {"NC4H8": "doublet", "NC4H8⁺": "singlet", "NC4H8⁻": "singlet"}, "in_ωB97M-V_eV": {"adiabatic ionisation energy, to NC4H8⁺ (rearranged)": 5.19, "adiabatic electron affinity": 0.5}, "notes": ["NC4H8⁺ has 1 stretched or broken C–H bond (2.02 Å) and 1 new N–H contact at a bonding distance (1.02 Å).", "In the search's def2-SVP, the lowest form with the neutral's bonds is a singlet 3.5 eV higher, which may not be a minimum."]}], "thresholds": [{"bond dissociation energy at 0 K": "ZrCl3(NC4H8) → ZrCl3 + NC4H8", "eV": {"ωB97M-V": 3.79, "PBE0-D3(BJ)": 3.73, "r²SCAN-D4": 3.64, "B2GP-PLYP-D3(BJ)": 4.0}, "agreement": "They agree on its sign, and span 0.36 eV (9% of ωB97M-V's).", "of_which_eV": {"zero-point": -0.11, "spin–orbit": 0.0}}, {"dissociative ionisation": "e⁻ + ZrCl3(NC4H8) → ZrCl3⁺ + NC4H8 + 2 e⁻", "eV": {"ωB97M-V": 11.68, "PBE0-D3(BJ)": 11.54, "r²SCAN-D4": 11.41, "B2GP-PLYP-D3(BJ)": 11.83}, "agreement": "They agree on its sign, and span 0.42 eV (4% of ωB97M-V's).", "of_which_eV": {"zero-point": -0.1, "spin–orbit": 0.0}, "dissociation_energy_of_ZrCl3(NC4H8)⁺_into_these_in_ωB97M-V_eV": 3.44}, {"dissociative ionisation": "e⁻ + ZrCl3(NC4H8) → ZrCl3 + NC4H8⁺ (rearranged) + 2 e⁻", "eV": {"ωB97M-V": 8.98, "PBE0-D3(BJ)": 9.02, "r²SCAN-D4": 9.04, "B2GP-PLYP-D3(BJ)": 9.18}, "agreement": "They agree on its sign, and span 0.20 eV (2% of ωB97M-V's).", "of_which_eV": {"zero-point": 0.0, "spin–orbit": 0.0}, "dissociation_energy_of_ZrCl3(NC4H8)⁺_into_these_in_ωB97M-V_eV": 0.74}, {"dissociative attachment": "e⁻ + ZrCl3(NC4H8) → ZrCl3⁻ + NC4H8", "eV": {"ωB97M-V": 2.37, "PBE0-D3(BJ)": 2.44, "r²SCAN-D4": 2.36, "B2GP-PLYP-D3(BJ)": 2.7}, "agreement": "They agree on its sign, and span 0.34 eV (14% of ωB97M-V's).", "of_which_eV": {"zero-point": -0.13, "spin–orbit": 0.0}, "dissociation_energy_of_ZrCl3(NC4H8)⁻_into_these_in_ωB97M-V_eV": 3.45}, {"dissociative attachment": "e⁻ + ZrCl3(NC4H8) → ZrCl3 + NC4H8⁻", "eV": {"ωB97M-V": 3.29, "PBE0-D3(BJ)": 3.31, "r²SCAN-D4": 3.19, "B2GP-PLYP-D3(BJ)": 3.47}, "agreement": "They agree on its sign, and span 0.28 eV (9% of ωB97M-V's).", "of_which_eV": {"zero-point": -0.19, "spin–orbit": 0.0}, "dissociation_energy_of_ZrCl3(NC4H8)⁻_into_these_in_ωB97M-V_eV": 4.37}, {"ion pair": "e⁻ + ZrCl3(NC4H8) → ZrCl3⁻ + NC4H8⁺ (rearranged) + e⁻", "eV": {"ωB97M-V": 7.56, "PBE0-D3(BJ)": 7.73, "r²SCAN-D4": 7.76, "B2GP-PLYP-D3(BJ)": 7.88}, "agreement": "They agree on its sign, and span 0.32 eV (4% of ωB97M-V's).", "of_which_eV": {"zero-point": -0.02, "spin–orbit": 0.0}}]}], "notes": ["In ωB97M-V the lowest dissociative ionisation here is e⁻ + ZrCl3(NC4H8) → ZrCl3 + NC4H8⁺ (rearranged) + 2 e⁻, at 8.98 eV. It's the lowest in the other methods too.", "Of the thresholds given, the lowest whose ion keeps its own bonds is e⁻ + ZrCl3(NC4H8) → ZrCl3⁺ + NC4H8 + 2 e⁻, at 11.68 eV.", "In ωB97M-V the lowest dissociative attachment here is e⁻ + ZrCl3(NC4H8) → ZrCl2(NC4H8) + Cl⁻, at 1.43 eV. It's the lowest in the other methods too."]}, "structures": [{"species": "ZrCl3(NC4H8)", "spin": "singlet", "in_ωB97X-D3(BJ)": {"parts": [{"part": "Zr", "count": 1, "Hirshfeld_charge_e": 0.63}, {"part": "Cl", "count": 2, "distances_Å": {"Zr–Cl": 2.353}, "Hirshfeld_charge_e": -0.22}, {"part": "Cl", "count": 1, "distances_Å": {"Zr–Cl": 2.338}, "Hirshfeld_charge_e": -0.19}, {"part": "NC4H8", "count": 1, "distances_Å": {"Zr–N": 1.961}, "Hirshfeld_charge_e": -0.01}], "angles_degrees": {"Cl–Zr–Cl": [110, 112, 114], "Cl–Zr–N": [106, 107, 108]}, "zero_point_energy_eV": 3.366, "atoms_Å": "Zr 0.000 0.000 0.000; Cl -1.249 -0.801 -1.826; Cl -0.825 2.038 0.796; Cl 2.282 0.040 -0.563; C -1.017 -3.546 1.378; C -1.757 -2.793 2.511; C -0.991 -1.461 2.673; N -0.235 -1.317 1.433; C 0.208 -2.670 1.072; H -0.726 -4.568 1.661; H -1.652 -3.617 0.483; H -1.767 -3.360 3.453; H -2.805 -2.606 2.233; H -1.645 -0.591 2.832; H -0.289 -1.514 3.525; H 1.080 -2.954 1.688; H 0.526 -2.725 0.015"}}, {"species": "ZrCl3(NC4H8)⁺", "spin": "doublet", "⟨S²⟩_in_ωB97M-V": 0.75, "starts_relaxed": {"by the learned potential": 20, "by DFT": 2}, "in_ωB97X-D3(BJ)": {"parts": [{"part": "Zr", "count": 1, "Hirshfeld_charge_e": 0.75, "Hirshfeld_spin": 0.04}, {"part": "Cl", "count": 3, "distances_Å": {"Zr–Cl": 2.286}, "Hirshfeld_charge_e": -0.09, "Hirshfeld_spin": 0.02}, {"part": "NC4H8", "count": 1, "distances_Å": {"Zr–N": 2.189}, "Hirshfeld_charge_e": 0.53, "Hirshfeld_spin": 0.94}], "angles_degrees": {"Cl–Zr–Cl": [115, 116], "Cl–Zr–N": [102, 103, 104]}, "zero_point_energy_eV": 3.319, "atoms_Å": "Zr 0.000 0.000 0.000; Cl -1.505 0.171 -1.713; Cl -0.129 1.674 1.554; Cl 2.115 -0.592 -0.638; C -1.247 -4.055 1.500; C -1.795 -3.193 2.642; C -1.812 -1.793 2.024; N -0.724 -1.775 1.058; C -0.226 -3.124 0.842; H -0.788 -4.992 1.841; H -2.041 -4.309 0.780; H -1.118 -3.209 3.511; H -2.791 -3.503 2.985; H -2.740 -1.611 1.440; H -1.714 -0.943 2.720; H 0.763 -3.167 1.348; H -0.024 -3.291 -0.230"}}, {"species": "ZrCl3(NC4H8)⁻", "spin": "doublet", "⟨S²⟩_in_ωB97M-V": 0.75, "starts_relaxed": {"by the learned potential": 20, "by DFT": 3}, "in_ωB97X-D3(BJ)": {"parts": [{"part": "Zr", "count": 1, "Hirshfeld_charge_e": 0.38, "Hirshfeld_spin": 0.82}, {"part": "Cl", "count": 2, "distances_Å": {"Zr–Cl": 2.463}, "Hirshfeld_charge_e": -0.35, "Hirshfeld_spin": 0.04}, {"part": "Cl", "count": 1, "distances_Å": {"Zr–Cl": 2.448}, "Hirshfeld_charge_e": -0.36, "Hirshfeld_spin": 0.04}, {"part": "NC4H8", "count": 1, "distances_Å": {"Zr–N": 2.038}, "Hirshfeld_charge_e": -0.3, "Hirshfeld_spin": 0.06}], "angles_degrees": {"Cl–Zr–Cl": [102, 103, 130], "Cl–Zr–N": [98, 100, 128]}, "zero_point_energy_eV": 3.316, "atoms_Å": "Zr 0.000 0.000 0.000; Cl -1.674 -0.993 -1.508; Cl -0.682 2.351 0.009; Cl 2.444 0.142 -0.223; C -1.001 -3.569 1.317; C -1.773 -2.829 2.439; C -0.913 -1.573 2.724; N -0.156 -1.356 1.514; C 0.241 -2.686 1.073; H -0.730 -4.601 1.597; H -1.607 -3.614 0.400; H -1.912 -3.449 3.340; H -2.772 -2.530 2.085; H -1.514 -0.684 2.976; H -0.237 -1.771 3.585; H 1.112 -3.057 1.654; H 0.554 -2.682 0.010"}}], "notes_on_the_results": {"doubts": ["The methods disagree on the spin of ZrCl3⁻: the triplet is lower in PBE0-D3(BJ), by up to 0.02 eV. The relaxed ZrCl3⁻ is taken as the singlet in every method.", "In the reference determinant of B2GP-PLYP-D3(BJ), ZrCl3⁻ is a mixture of spins (⟨S²⟩ is 0.62, against 0.00 for a pure singlet), which makes B2GP-PLYP-D3(BJ) less sure."]}, "run_times": ["ωB97X-D3(BJ) relaxations of a neutral species, with its vibrations, and its single points in four functionals and with spin–orbit coupling, and its ions at that structure, its Hartree–Fock orbitals and its dipole in small fields, in PySCF, 2 runs (16 to 17 atoms): 1,453 to 1,461 s each on 8 vCPUs (AMD EPYC, Intel Xeon).", "search over the ions' shapes, conformers and spins, with the learned potential OrbMol-v2, 4 runs (4 to 17 atoms): 20 to 75 s each on 4 vCPUs (AMD EPYC).", "ωB97X-D3(BJ) relaxations of a cation, with its vibrations, and its single points in four functionals and with spin–orbit coupling, in PySCF, 2 runs (16 to 17 atoms): 757 to 1,345 s each on 8 vCPUs (AMD EPYC).", "ωB97X-D3(BJ) relaxations of an anion, with its vibrations, and its single points in four functionals and with spin–orbit coupling, in PySCF, 2 runs (16 to 17 atoms): 1,737 to 3,441 s each on 8 vCPUs (AMD EPYC).", "search over shapes, conformers and spins, with the learned potential OrbMol-v2 (16 atoms): 41 s on 4 vCPUs (AMD EPYC).", "ωB97X-D3(BJ) relaxations of a neutral species, with its vibrations, and its single points in four functionals and with spin–orbit coupling, and its ions at that structure, its Hartree–Fock orbitals and its dipole in small fields, in PySCF, 3 runs (1 to 13 atoms): 20 to 532 s each on 4 vCPUs (AMD EPYC).", "ωB97X-D3(BJ) relaxations of a cation, with its vibrations, and its single points in four functionals and with spin–orbit coupling, in PySCF, 3 runs (1 to 13 atoms): 14 to 335 s each on 4 vCPUs (AMD EPYC).", "ωB97X-D3(BJ) relaxations of an anion, with its vibrations, and its single points in four functionals and with spin–orbit coupling, in PySCF, 3 runs (1 to 13 atoms): 13 to 1,141 s each on 4 vCPUs (AMD EPYC)."]}